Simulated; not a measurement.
{"formula": "SrN2Br2", "space_group": "C2/m", "property": "relaxed structure and formation energy", "method": {"name": "r²SCAN+rVV10", "program": "dft", "known_error": "On layered crystals in our tests, it missed measured formation enthalpies by 0.08 eV per atom and volumes by 1.9% on average. Its competing phases and elements may have used any of our builds. Put on one zero, their energies agreed within 0.13 meV per atom in nine of ten, but about one magnetic run in fifty ended in another state."}, "notes": ["DFT took every step of the relaxation. No distortion of lower symmetry was looked for, except any that an order of spins or orbitals brings, so the crystal may be unstable against one.", "The hull is built from a list of measured and predicted phases of these elements, in the same method. Most of those were relaxed by a learned potential and then loosely by DFT, which in a few left the potential's cell as it was.", "The formation energy is relative to fcc Sr (ferromagnetic in r²SCAN+rVV10, unlike the real metal; the moments lower that metal by about 8 meV per Sr atom), N₂ molecules and solid Br₂.", "Our list of phases has no other structure of this formula, so none was compared.", "The gap in r²SCAN+rVV10 is typically 20 to 30% too narrow, by our tests."], "caution": "Some of these results are doubtful; see the notes after them.", "values": {"formation_energy_eV_per_atom": -1.424, "energy_above_hull_meV_per_atom": 49, "cohesive_energy_eV_per_atom": 4.32, "band_gap_eV": 5.48, "gap_is_direct": false, "least_direct_gap_eV": 5.55, "density_g_per_cm3": 2.83, "volume_Å3_per_atom": 32.29, "magnetic_order": "none", "dimensions_of_bonding": 2, "is_polar": false, "nearest_neighbours_Å": {"N–N": 1.09, "Sr–Br": 3.05}, "neighbours": {"Sr": "6 Br at 3.05 Å [SrBr₆ octahedron, angles 84 to 96°]", "N": "1 N at 1.09 Å", "Br": "3 Sr at 3.05 Å"}, "lowest_mixture_of_other_formulas": [{"formula": "SrBr2", "space_group": "P4/n", "share_of_atoms": 0.6, "formation_energy_eV_per_atom": -2.424, "structure_is_from": "the Materials Project"}, {"formula": "N2", "space_group": "P4_2/mnm", "share_of_atoms": 0.4, "formation_energy_eV_per_atom": -0.047, "structure_is_from": "the Materials Project"}], "energy_above_that_mixture_meV_per_atom": 49, "lower_form_from_a_second_start": {"space_group": "P-3m1", "cell": {"a": 4.865, "c": 7.086}, "sites": [["Sr", "1a", 0, 0, 0], ["N", "2c", 0, 0, 0.4228], ["Br", "2d", "1/3", "2/3", 0.1872]]}}, "structure": {"cell": {"a": 7.852, "b": 4.553, "c": 9.161, "beta": 99.6}, "sites": [["Sr", "2a", 0, 0, 0], ["N", "4i", 0.0469, 0, 0.4621], ["Br", "4i", 0.3671, 0, 0.1725]], "relaxed_in": "r²SCAN+rVV10", "before_relaxation": {"source": "a calculated one from the Alexandria database", "space_group": "C2/m", "cell": {"a": 8.009, "b": 4.621, "c": 10.092, "beta": 96.39}, "sites": [["Sr", "2a", 0, 0, 0], ["N", "4i", 0.0307, 0, 0.4531], ["Br", "4i", 0.3549, 0, 0.1547]]}}, "notes_on_the_results": {"notes": ["Through its 6 Br, Sr shares edges with 6 Sr. That count leaves out N.", "The strongest bonds, judged by their lengths, form layers and separate N₂ groups, and the shortest contact between those is N–Br at 3.60 Å.", "Started from a learned potential's guess instead, DFT relaxes the crystal into another form, with space group P-3m1 and 29.05 Å³ per atom, which is 6 meV per atom lower, and which the energy above the hull doesn't count.", "Neighbours in that form: Sr has 2 N at 3.00 Å and 6 Br at 3.11 Å. N has 1 N at 1.09 Å and 1 Sr at 3.00 Å. Br has 3 Sr at 3.11 Å.", "The other values and the later notes are of the crystal, and not of that form.", "No moments survive from a start with parallel spins.", "The band gap is indirect, from a point near k = (0.37, 0, −0.2) to Γ. The least direct gap lies at Γ. Here k is in the reciprocal axes of the conventional cell."]}, "run_times": {"relaxation_and_ground_state": ["The learned potential PET-MAD, first guess at the structure, which DFT may not use (5 atoms): 13 s on 4 vCPUs (AMD EPYC).", "r²SCAN+rVV10 single point, 3 runs (5 atoms): from 8 s (288 k-points) to 11 s (50 k-points, spin-polarised) on 4 vCPUs (Intel Xeon), summing to 30 s.", "r²SCAN+rVV10 relaxation, 5 runs (5 atoms): from 9 s (72 k-points, 2 steps) to 26 s (64 k-points, 12 steps) on 4 vCPUs (Intel Xeon), summing to 84 s.", "r²SCAN+rVV10 relaxation (5 atoms, 256 k-points, 2 steps): 6 s on 16 vCPUs (AMD EPYC).", "r²SCAN+rVV10 single point with band energies, 2 runs (5 atoms, 50 k-points): 9 s (bands at 24 k-points) and 19 s (bands at 122 k-points) on 4 vCPUs (Intel Xeon).", "Together these used 12 vCPU-minutes."]}}